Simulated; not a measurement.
{"formula": "CuZnAs", "space_group": "F-43m", "property": "band gap", "method": {"name": "HSE06, without phonons or spin–orbit coupling", "program": "dft", "known_error": "In our tests HSE06 closed several narrow gaps, of up to 0.3 eV, and an optical one of 0.75 eV. A zero can also be false where the real crystal has a lower symmetry."}, "structure": {"cell": {"a": 5.761}, "sites": [["Cu", "4a", 0, 0, 0], ["Zn", "4c", 0.25, 0.25, 0.25], ["As", "4d", 0.75, 0.75, 0.75]], "relaxed_in": "r²SCAN", "starting_structure": "a calculated one from the Open Quantum Materials Database"}, "values": {"band_gap_eV": 0.0}, "ground_state": {"method": "r²SCAN", "program": "dft", "energy_above_hull_meV_per_atom": 88, "band_gap_eV": 0.0, "magnetic_order": "none"}, "run_times": {"this_property": ["HSE06 single point with band energies (3 atoms, 7×7×7 k-mesh, bands at 2 k-points): 8 s on 16 vCPUs (AMD EPYC)."]}}